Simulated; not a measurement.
{"formula": "C16H24O6", "space_group": "P-1", "property": "band gap", "method": {"name": "HSE06, without phonons or spin–orbit coupling, but for the values that name the coupling", "program": "dft", "known_error": "In our tests on crystals of molecules or rare-gas atoms, HSE06's gap was 2 to 4.6 eV narrower than our G₀W₀'s and 3.8 narrower than one measured band gap, though 0.3 above one edge of absorption."}, "notes": ["HSE06's band edges were sought on its k-mesh, at points where the ground state's bands lie at or near their edges, and where its own levels pointed to a narrower gap. So a place that symmetry doesn't fix is usually taken from those bands, and is only rough.", "Coordinates of k are in the reciprocal axes of the conventional cell."], "structure": {"cell": {"a": 6.064, "b": 7.204, "c": 9.967, "alpha": 95.27, "beta": 102.37, "gamma": 116.08}, "sites": [["C", "2i", 0.0133, 0.1468, 0.1103], ["C", "2i", 0.1131, 0.3456, 0.6224], ["C", "2i", 0.15, 0.8919, 0.0188], ["C", "2i", 0.1828, 0.048, 0.1414], ["C", "2i", 0.2607, 0.2216, 0.6536], ["C", "2i", 0.2928, 0.7754, 0.0367], ["C", "2i", 0.416, 0.2963, 0.8067], ["C", "2i", 0.432, 0.2459, 0.5574], ["H", "2i", -0.0109, 0.329, 0.6904], ["H", "2i", -0.0059, 0.2915, 0.5133], ["H", "2i", 0.0787, 0.6593, 0.8149], ["H", "2i", 0.1234, 0.0534, 0.6366], ["H", "2i", 0.1505, 0.975, 0.2319], ["H", "2i", 0.2456, 0.5142, 0.6378], ["H", "2i", 0.2976, 0.2726, 0.8786], ["H", "2i", 0.3219, 0.2088, 0.4476], ["H", "2i", 0.3814, 0.176, 0.1783], ["H", "2i", 0.4138, 0.5915, 0.4188], ["H", "2i", 0.4465, 0.5357, 0.1696], ["H", "2i", 0.4814, 0.858, 0.4297], ["O", "2i", 0.0391, 0.281, 0.2207], ["O", "2i", 0.2782, 0.6429, 0.9416], ["O", "2i", 0.4431, 0.8214, 0.167]], "relaxed_in": "r²SCAN+rVV10", "starting_structure": "a measured one from the Crystallography Open Database"}, "values": {"band_gap_eV": 4.32, "gap_type": "indirect", "valence_top_at": "zone-boundary point k = (0, 0.5, 0)", "conduction_bottom_at": "zone-boundary point k = (0.5, 0, −0.5)", "least_direct_gap_eV": 4.57, "least_direct_gap_at": "near k = (0.28, 0.17, −0.27)", "band_gap_with_spin_orbit_eV": 4.32}, "ground_state": {"method": "r²SCAN+rVV10", "program": "dft", "energy_above_hull_meV_per_atom": 135, "band_gap_eV": 3.43, "magnetic_order": "none"}, "notes_on_the_results": {"notes": ["Spin–orbit coupling doesn't change the gap in r²SCAN on this structure, and so is taken not to change HSE06's.", "The remaining notes are on the crystal's structure and ground state.", "Its volume ends 11% smaller than in the measured structure from which it began. The calculation leaves out thermal and zero-point expansion."]}, "run_times": {"this_property": ["HSE06 single point with band energies (46 atoms, 18 k-points, bands at 7 k-points): 33 s on 16 vCPUs (Intel Xeon).", "r²SCAN single point, 2 runs (46 atoms): 5 s (30 k-points) and 13 s (120 k-points) on 16 vCPUs (AMD EPYC).", "r²SCAN single point with band energies, 2 runs (46 atoms, 30 k-points): 9 s (bands at 45 k-points) and 10 s (bands at 77 k-points) on 16 vCPUs (AMD EPYC).", "r²SCAN+SOC single point with band energies (46 atoms, 30 k-points, with a search for the band edges over many further k-points): 17 s on 16 vCPUs (AMD EPYC).", "Together these used 23 vCPU-minutes.", "Of these, the runs added for a study of the band edges with spin–orbit coupling (methods run: r²SCAN, r²SCAN+SOC) used 14 vCPU-minutes.", "A calculation may also rest on runs that weren't added for it."]}}